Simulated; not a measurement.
{"formula": "CeB4", "space_group": "P4/mbm", "property": "relaxed structure and ground state", "method": {"name": "r²SCAN", "program": "VASP 6.6.1", "in_general": "The crystal is relaxed with density functional theory in VASP, a plane-wave PAW code, using r²SCAN, a meta-GGA functional, with spin. DFT starts from a learned potential's guess (PET-MAD or PET-OMat) where that lies near the starting structure, and from the starting structure too where the guess goes far. A few collinear magnetic orders are tried wherever a moment survives, and the relaxation keeps the starting symmetry unless such an order lowers it. All this is at 0 K, for perfectly ordered crystals, without zero-point energy, spin–orbit coupling, a Hubbard U or long-range dispersion forces. VASP gives the energies, forces and stresses, and our own optimiser moves the atoms and the cell, with the stress corrected for the finite cutoff."}, "notes": ["r²SCAN leaves the 4f electron of trivalent Ce at the Fermi level, which can make an insulator a metal. A partly filled 4f shell has several states in r²SCAN, and a calculation can end in one that is up to 0.1 eV per atom above the lowest."], "values": {"volume_Å3_per_atom": 10.5, "density_g_per_cm3": 5.8, "formation_energy_eV_per_atom": -0.671, "cohesive_energy_eV_per_atom": 6.4, "band_gap_eV": 0.0, "magnetic_order": "none"}, "structure": {"cell": {"a": 7.179, "c": 4.075}, "sites": [["Ce", "4g", 0.1866, 0.6866, 0], ["B", "4e", 0, 0, 0.2017], ["B", "4h", 0.4116, 0.9116, 0.5], ["B", "8j", 0.0386, 0.1757, 0.5]], "relaxed_in": "r²SCAN", "starting_structure": "a measured one from the Crystallography Open Database", "before_relaxation": {"space_group": "P4/mbm", "cell": {"a": 7.203, "c": 4.101}, "sites": [["Ce", "4g", 0.1855, 0.6855, 0], ["B", "4e", 0, 0, 0.202], ["B", "4h", 0.412, 0.912, 0.5], ["B", "8j", 0.0388, 0.1745, 0.5]]}}, "measured": ["Measured at an unlisted temperature: a = 7.203 Å and c = 4.101 Å (Zeitschrift für Naturforschung B 62, 896, 2007; COD 7209492). The relaxed volume is 1.3% smaller. In the measured cell, the relaxed fractional coordinates put every atom within 0.02 Å of its measured place."], "notes_on_the_results": {"notes": ["Relaxed CeB₄: space group P4/mbm, 20 atoms in the primitive cell, 10.50 Å³ per atom, 5.80 g/cm³", "Neighbours: Ce has 18 B at 2.74 to 3.06 Å and 5 Ce (4 at 3.70 and 1 at 3.79 Å). B1 has 5 B (1 at 1.64 and 4 at 1.77 Å) and 4 Ce at 2.74 Å. B2 has 3 B (2 at 1.73 and 1 at 1.80 Å) and 6 Ce (4 at 2.92 and 2 at 3.06 Å). B3 has 5 B (1 at 1.73, 2 at 1.77 and 2 at 1.83 Å) and 4 Ce (2 at 2.78 and 2 at 2.84 Å).", "Formation energy: −0.671 eV per atom, from fcc Ce (space group Fm-3m) and α-rhombohedral B (space group R-3m).", "Cohesive energy: 6.40 eV per atom, from free atoms. The elements' own are Ce 4.00, B 6.16. These all leave out spin–orbit coupling, which usually lowers a free atom's energy more than a bound one's, and so would probably lower the crystal's cohesive energy.", "Magnetism: no moments survive from a start with parallel spins.", "Band gap (r²SCAN): none, so it is a metal. The density of states at the Fermi level, averaged over about 0.1 eV, is 0.59 per eV per atom."]}, "run_times": {"this_calculation": ["VASP, r²SCAN single point, 2 runs (20 atoms): 2.5 min (24 k-points, spin-polarised, light settings) and 3.9 min (216 k-points) on 4 vCPUs (AMD EPYC).", "The learned potential PET-OMat, finite-difference Hessian to precondition DFT's relaxation (20 atoms): 12 s on 4 vCPUs (AMD EPYC).", "VASP, r²SCAN relaxation (20 atoms, 90 k-points, 3 steps): 2.9 min on 16 vCPUs (AMD EPYC).", "VASP, r²SCAN single point with band energies (20 atoms, 216 k-points, bands at 77 k-points): 3.3 min on 16 vCPUs (Intel Xeon).", "Together these used 2.1 vCPU-hours."]}}